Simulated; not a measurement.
{"formula": "Pb7Bi4Se13", "space_group": "C2/m", "property": "the band gap in the modified Becke–Johnson potential, a semilocal stand-in for a hybrid", "method": {"name": "the mBJ potential, starting from the crystal as relaxed in r²SCAN+rVV10", "program": "VASP 6.6.1", "run_in": "mBJ", "in_general": "Tran and Blaha's potential (2009) is made for gaps. It is self-consistent on the ground state's structure and magnetic order, without spin–orbit coupling. In our tests against measured gaps, it erred by 0.2 eV without bias for 29 common s–p semiconductors, where r²SCAN was 0.55 too low. mBJ averaged 0.7 too low for wide-gap insulators, 0.4 for empty d shells and 1.3 for copper(I). Open d shells can be far off. VASP gives the potential and its levels, and our own scripts find the band edges.", "caveats": ["The authors of mBJ fitted its two parameters to the measured band gaps of 23 solids, and this crystal may have been among them.", "The real crystal has Pb and Bi partly mixed. This is an ordered model of it."]}, "values": {"band_gap_in_mBJ_in_eV": 0.99, "excess_of_the_least_direct_gap_over_the_band_gap_in_mBJ_in_eV": 0}, "structure": {"cell": {"a": 14.072, "b": 4.229, "c": 23.654, "beta": 96.79}, "sites": [["Pb", "2a", 0, 0, 0], ["Pb", "4i", 0.1472, 0, 0.5414], ["Pb", "4i", 0.2611, 0, 0.2844], ["Pb", "4i", 0.4799, 0, 0.163], ["Bi", "4i", 0.2571, 0, 0.9138], ["Bi", "4i", 0.4407, 0, 0.6234], ["Se", "2d", 0, 0.5, 0.5], ["Se", "4i", 0.0784, 0, 0.6518], ["Se", "4i", 0.1207, 0, 0.1178], ["Se", "4i", 0.1514, 0, 0.8071], ["Se", "4i", 0.2082, 0, 0.408], ["Se", "4i", 0.3672, 0, 0.0402], ["Se", "4i", 0.3834, 0, 0.7314]], "relaxed_in": "r²SCAN+rVV10", "starting_structure": "a calculated one from the Materials Project"}, "notes_on_the_results": {"notes": ["Band gap in mBJ, by VASP, on the structure that r²SCAN+rVV10 gave: 0.99 eV, direct, at the zone-boundary point k = (1, 0, −0.5). Here k is in the reciprocal axes of the conventional cell.", "The potential's strength c, which follows from the cell's mean of |∇ρ|/ρ, is 1.24. Becke and Johnson's own potential has c = 1.", "Band gap in r²SCAN+rVV10 itself, by our DFT code in the ground state: 0.77 eV, direct, at the zone-boundary point k = (1, 0, −0.5)."]}, "run_times": {"this_calculation": ["VASP, mBJ ground state and band-edge search (24 atoms, 40 k-points): 28 min on 16 vCPUs (AMD EPYC)."]}}